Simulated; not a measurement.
{"formula": "K2Au2PaTe4", "space_group": "C2/m", "property": "electric field gradients and quadrupole couplings", "method": {"name": "r²SCAN+rVV10", "program": "dft", "known_error": "These runs use the DFT code's usual PAW data, as the ground state did."}, "notes": ["The gradients are for atoms at rest. Vzz is the tensor's principal value of largest size. A coupling is the size of eQVzz/h, for the isotope's tabulated quadrupole moment Q (Stone, IAEA, INDC(NDS)-0833, 2021). A site's number counts its element's sites in the structure's order.", "Spin–orbit coupling is left out, which can move the gradients at and beside Au, Pa and Te. In our tests it moved some heavy elements' by next to nothing, and Bi's in Bi₂Se₃ by over half.", "The gradients are those of the magnetic state, whose order, uneven filling of the orbitals or slight distortion can give a site a gradient or an asymmetry that the structure's symmetry forbids. Where it makes a site's atoms differ, the largest is given. An NQR line leaves out the hyperfine field of that order, which would split it.", "The remaining notes are on the crystal's structure and ground state.", "Few compounds of Pa have been made, so a missing competing phase is likelier than usual.", "A partly filled 5f shell has several states in r²SCAN, and a calculation can end in one that is up to 0.1 eV per atom above the lowest, with another gap and another ranking of the magnetic orders.", "With moments on an open 5f shell, the gap in r²SCAN+rVV10 was typically one to two thirds of HSE06's in our tests, both without spin–orbit coupling, which may narrow them.", "With spin–orbit coupling a gap in r²SCAN+rVV10 is usually too narrow, so it needn't be nearer the real one than the gap without.", "r²SCAN+rVV10 can choose the wrong magnetic order, or give one to a crystal that really has none."], "caution": "Some of these results are doubtful; see the notes after them.", "values": {"sites": {"K": {"Vzz_1e21_V_per_m2": 0.12, "asymmetry": 0.85, "isotope": "39K", "quadrupole_coupling_size_MHz": 0.175, "highest_NQR_line_MHz": 0.097}, "Au": {"Vzz_1e21_V_per_m2": 41.9, "asymmetry": 0.28, "Vzz_axis": "at 84° to its shortest bond (to Te)", "isotope": "197Au", "quadrupole_coupling_size_MHz": 554, "highest_NQR_line_MHz": 281}, "Pa": {"Vzz_1e21_V_per_m2": null}, "Te1": {"Vzz_1e21_V_per_m2": -27.9, "asymmetry": 0.96}, "Te2": {"Vzz_1e21_V_per_m2": 26.0, "asymmetry": 0.08}}}, "structure": {"cell": {"a": 16.898, "b": 4.553, "c": 8.161, "beta": 111.52}, "sites": [["K", "4i", 0.1383, 0, 0.5757], ["Au", "4i", 0.3659, 0, 0.7674], ["Pa", "2a", 0, 0, 0], ["Te", "4i", 0.2029, 0, 0.1694], ["Te", "4i", 0.4749, 0, 0.2414]], "relaxed_in": "r²SCAN+rVV10", "starting_structure": "a calculated one from the Alexandria database"}, "ground_state": {"method": "r²SCAN+rVV10", "program": "dft", "energy_above_hull_meV_per_atom": 16, "magnetic_order": "antiferromagnetic"}, "notes_on_the_results": {"notes": ["In 10²¹ V/m², Vzz comes out as +16.8 (asymmetry 0.09) at Pa. That isn't given as a value, since the f shell may be partly filled, and this calculation can't be relied on for which of its orbitals are filled.", "By Löwdin's projections in the DFT code, Au's d orbitals hold 9.72 electrons, and dxy + dx²−y² − (dxz + dyz)/2 − dz² is −0.06, with z along the axis of Vzz. These counts move charge from anions to cations, so they compare only between sites with like neighbours, and to about 0.03 electron. A positive imbalance makes Vzz more positive, but uneven p orbitals, which aren't counted, often outweigh it.", "The gradient at Au is less sure than the known error says. Those of linear gold(I) were 11 to 38% too small, and those of square-planar gold(III) up to 1.9 mm/s off, most of all where the measured one is near zero.", "Where the asymmetry is near 1, Vzz's sign and axis say little.", "The remaining notes are on the crystal's structure and ground state.", "The ground state's moments on protactinium are the spins alone, without the orbital moments that spin–orbit coupling brings. The real moments on protactinium, and their order, may be quite different, or they may vanish.", "The ground state's band edges weren't searched for again with spin–orbit coupling, so its gap with that may be too wide."]}, "run_times": {"this_property": ["r²SCAN+rVV10 single point with electric field gradients (18 atoms, 64 k-points, spin-polarised): 3.2 min on 16 vCPUs (Intel Xeon).", "r²SCAN+rVV10 single point (18 atoms, 64 k-points, spin-polarised): 40 min on 16 vCPUs (Intel Xeon).", "Together these used 12 vCPU-hours."]}}